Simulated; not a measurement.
{"formula": "CaGe3S4", "space_group": "Pm", "property": "refractive index and optical absorption", "method": {"name": "r²SCAN+rVV10 by independent particles, moved to HSE06's gap, without excitons, local fields, phonons or spin–orbit coupling", "program": "dft", "known_error": "In our tests on 54 crystals with direct gaps over 1.2 eV, it missed the refractive index measured below the gap by 3% on average, while Abbe numbers were about a quarter too high, and absorption near the edge was often only half the measured."}, "notes": ["The onsets share the error of HSE06's gap. In our tests on 150 semiconductors to which it gave 1 to 4 eV, HSE06 missed the measured gap by 0.3 eV on average, and was up to about 1 eV too narrow in ionic ones.", "Coordinates of k are in the reciprocal axes of the conventional cell."], "caution": "Some of these results are doubtful; see the notes after them.", "values": {"refractive_index_at_long_wavelengths": 3.37, "electronic_permittivity": 11.3, "refractive_index_at_589_nm": 3.98, "refractive_index_at_589_nm_by_polarisation": {"at 19° from a": 3.51, "at 21° from c": 3.84, "along b": 4.54}, "birefringence_at_long_wavelengths": 0.347, "birefringence_at_589_nm": 1.034, "abbe_number": null, "onset_of_direct_absorption_at_1_per_μm_eV": 1.13, "onset_above_band_gap_eV": 0.03, "onset_of_direct_absorption_at_10_per_μm_eV": 2.04, "direct_absorption_at_589_nm_per_μm": 10, "efficiency_of_an_ideal_solar_cell_0.5_μm_thick_by_direct_absorption_percent": 31.2}, "structure": {"cell": {"a": 4.12, "b": 3.748, "c": 10.706, "beta": 92.09}, "sites": [["Ca", "1a", 0, 0, 0], ["Ge", "1a", 0.189, 0, 0.5147], ["Ge", "1b", 0.5257, 0.5, 0.7244], ["Ge", "1b", 0.7455, 0.5, 0.2347], ["S", "1a", 0.3738, 0, 0.237], ["S", "1a", 0.9108, 0, 0.7269], ["S", "1b", 0.4906, 0.5, 0.9437], ["S", "1b", 0.8341, 0.5, 0.4525]], "relaxed_in": "r²SCAN+rVV10", "starting_structure": "a calculated one from the Open Quantum Materials Database"}, "ground_state": {"method": "r²SCAN+rVV10", "program": "dft", "energy_above_hull_meV_per_atom": 72, "magnetic_order": "none"}, "notes_on_the_results": {"notes": ["Every transition is moved up by 0.26 eV, which makes the least direct gap 1.13 eV, as in HSE06. The band gap in HSE06 is 1.10 eV, and without phonons nothing is absorbed between the two.", "The transition across r²SCAN+rVV10's least direct gap, at a point near k = (0.48, 0, −0.24), is allowed: its Kane energy 2|p|²/m is 1.46 eV, as a mean over polarisations.", "Some polarisation reaches 1 per μm at 1.13 eV, and at 1.37 eV all of them do, a spread of 0.24 eV. The first polarisation lies nearly perpendicular to the bc plane and the last at 7° from c, 87° apart.", "Up to 8 eV, the mean ε₂, smoothed by 0.1 eV, has peaks of 13 at 3.2 eV and 14 at 4.6 eV.", "Light of 589 nm lies above the direct gap, so the index there is the real part of a complex one, which we haven't tested and which can change fast with the wavelength. The mean index rises by 0.2421 from 656 to 486 nm, for an Abbe number of 12.3, which doesn't count, since the crystal absorbs at or near those wavelengths.", "Sunlight (AM1.5G) offers 44.3 mA/cm² above the band gap of 1.10 eV, of which a film 500 nm thick on a mirror, with no reflection at its front, absorbs 42.2. With only the radiative loss of a perfect absorber with that gap, a film's efficiency would be 31.2%.", "The remaining notes are on the crystal's structure and ground state.", "The crystal's relaxation moved far from the starting structure.", "The crystal's strongest bonds, judged by their lengths, formed layers before its relaxation, and now form a three-dimensional network.", "At its size, the gap in r²SCAN+rVV10 is typically 20 to 40% too narrow, by our tests, and can be under half the real one."]}, "run_times": {"this_property": ["HSE06 single point with band energies (8 atoms, 96 k-points, bands at 5 k-points): 24 s on 16 vCPUs (AMD EPYC).", "r²SCAN+rVV10 single point with independent-particle optics (8 atoms, 100 k-points, 50-point k-mesh for the optics, 76 bands, k·p interpolation between the k-points): 48 s on 4 vCPUs (Intel Xeon).", "r²SCAN+rVV10 single point with independent-particle optics (8 atoms, 100 k-points, 1 k-point for the optics, 17 empty bands): 33 s on 4 vCPUs (Intel Xeon).", "Together these used 12 vCPU-minutes."]}}